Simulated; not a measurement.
{"property": "charge levels of a point defect", "host": "wurtzite BeO", "formula": "BeO", "space_group": "P6_3mc", "defect": "a vacancy of O", "symbol": "v_O", "method": "The defects' values and the gaps are calculated by DFT, and not measured. The main ones are the hybrid HSE06's, with PBE0's and r²SCAN's beside them where those were obtained. The program is the DFT code, a plane-wave PAW code, at 420 eV, with one mean-value k-point in each supercell. In every functional the cell is held at r²SCAN's lattice, and the host's sites and the distances between them are r²SCAN's. At each charge r²SCAN relaxed many starts in the small cell (sites, bonds made or broken, spins and random moves), and the best of those in the main cell. HSE06 then relaxed the best few at the charges that might be stable, with further starts where a carrier might settle on one atom. PBE0, whose gap is wider, relaxed HSE06's lowest states again. Charged cells have Kumagai and Oba's correction (Phys. Rev. B 89, 195205), by our own code, with the static permittivity. Band edges are the perfect crystal's in the same functional, a hybrid's from a coarse mesh plus r²SCAN's change to a fine one, and they aren't shifted to the measured gap. As a check of the size, r²SCAN's lowest structures were relaxed again in the large cell. There is no spin–orbit coupling, dispersion term or vibrational energy. Each run's spin is collinear and fixed. Open shells with no net spin were tried only on dangling bonds in a covalent crystal, or where some moments had turned over by themselves. Holes on separate anions were mostly tried only with parallel spins, so their net spin is undecided.", "known_error": "Against 60 measured levels of pairs, most of them in Si and none a deep one in an oxide, this method's HSE06 missed by 0.09 eV on average and by at most 0.42, so close levels or spins may be in the wrong order, and 14 of the 60 came out metastable or at or beyond a band's edge. Against 18 measured binding energies HSE06 missed by 0.21 eV on average and by at most 0.74, nearly always binding too strongly. Other functionals' values weren't checked against measurements. Levels in wide-gap oxides and nitrides are probably less sure, since they move with the share of exact exchange. The large cell moved about 95% of r²SCAN's levels and bindings by 0.09 eV or less, though it tends to move a layered host's further. Searching 61 defects again, with three times the random moves, found a lower state in HSE06 for 5 of them, by 0.2 to 0.5 eV, and at 7 of 183 stable charges.", "definitions": "Each charge has the lowest sites, shape and spin that were found for it, so a level may join states on unlike sites. Levels are thermodynamic. Stable charges, structures and unlabelled values are HSE06's. A level at or just beyond an edge is of a localised state, and may lie inside the real gap, above all where HSE06's is too narrow. Another functional's values are for the same charges, from its own valence band, and may lie outside its own gap. They're left out where no such state was obtained in it, or its lowest isn't counted. A state isn't counted if a carrier has over 30% of its weight spread on the far half of the atoms, so shallow, hydrogen-like levels are missing, and such a donor or acceptor shows as charged across the gap. Nor is one in which the host breaks down at an extreme charge, by joining its anions with more holes than the parts bring or by further atoms leaving their sites, though most that have a milder charge's shape do count, as do most pairs with v_O at +2. Such states weren't searched in full. A state's energy is its cell's less the perfect cell's, with its electrons exchanged at the valence band's top and no reservoir for its atoms. Its nearest atoms are in Å from its middle. An atom's moment is the spin in its share of the cell, which can be a neighbour's dangling bond's. A small v is a vacancy.", "notes_with_values_in_HSE06_unless_they_name_another_method": ["Some of these results are doubtful; see the notes after them."], "band_gap_eV": {"HSE06": 9.58, "PBE0": 10.33, "r2SCAN": 8.55}, "stable_charges_in_HSE06": [2, 1, 0, -2, -4], "charge_transition_levels": [{"transition": "(+2/+1)", "above_valence_band_eV": {"HSE06": 4.02, "PBE0": 4.4, "r2SCAN": 3.12, "r2SCAN_in_the_large_cell": 3.12}, "below_conduction_band_in_HSE06_eV": 5.55}, {"transition": "(+1/0)", "above_valence_band_eV": {"HSE06": 4.08, "PBE0": 4.46, "r2SCAN": 3.34, "r2SCAN_in_the_large_cell": 3.34}, "below_conduction_band_in_HSE06_eV": 5.49}, {"transition": "(0/-2)", "above_valence_band_eV": {"HSE06": 8.41, "PBE0": 8.8, "r2SCAN": 7.66, "r2SCAN_in_the_large_cell": 7.65}, "below_conduction_band_in_HSE06_eV": 1.17}, {"transition": "(-2/-4)", "above_valence_band_eV": {"HSE06": 8.83, "PBE0": 9.23, "r2SCAN": 8.07, "r2SCAN_in_the_large_cell": 8.05}, "below_conduction_band_in_HSE06_eV": 0.74}], "levels_of_metastable_charges_between": [{"transition": "(0/-1)", "above_valence_band_eV": {"HSE06": 8.57, "PBE0": 8.96, "r2SCAN": 7.71, "r2SCAN_in_the_large_cell": 7.71}, "below_conduction_band_in_HSE06_eV": 1.01}, {"transition": "(-1/-2)", "above_valence_band_eV": {"HSE06": 8.25, "PBE0": 8.63, "r2SCAN": 7.61, "r2SCAN_in_the_large_cell": 7.59}, "below_conduction_band_in_HSE06_eV": 1.33}, {"transition": "(-2/-3)", "above_valence_band_eV": {"HSE06": 8.93, "PBE0": 9.33, "r2SCAN": 8.11, "r2SCAN_in_the_large_cell": 8.19}, "below_conduction_band_in_HSE06_eV": 0.64}, {"transition": "(-3/-4)", "above_valence_band_eV": {"HSE06": 8.74, "PBE0": 9.13, "r2SCAN": 8.03, "r2SCAN_in_the_large_cell": 7.91}, "below_conduction_band_in_HSE06_eV": 0.84}], "states": [{"method": "HSE06", "charge": 2, "stable_for_fermi_levels_eV": [0.0, 4.02], "net_spin_μB": 0, "structure": "A 4-fold site of O is empty.", "energy_eV": {"HSE06": 564.25}, "of_which_Kumagai_Oba_correction_eV": 0.831, "nearest_atoms": ["Be 0.00 -1.96 0.67", "Be 1.70 0.98 0.67", "Be -1.70 0.98 0.67", "Be 0.00 0.00 -2.27"]}, {"method": "HSE06", "charge": 1, "stable_for_fermi_levels_eV": [4.02, 4.08], "net_spin_μB": 1, "structure": "A 4-fold site of O is empty. Its largest moments, in μB, are 0.20 on Be, 0.20 on Be, 0.20 on Be and 0.16 on Be.", "energy_eV": {"HSE06": 568.275}, "of_which_Kumagai_Oba_correction_eV": 0.188, "nearest_atoms": ["Be 0.00 -1.72 0.59", "Be 1.49 0.86 0.59", "Be -1.49 0.86 0.59", "Be 0.00 0.00 -1.89"]}, {"method": "HSE06", "charge": 0, "stable_for_fermi_levels_eV": [4.08, 8.41], "net_spin_μB": 0, "structure": "A 4-fold site of O is empty.", "energy_eV": {"HSE06": 572.358}, "of_which_Kumagai_Oba_correction_eV": 0, "nearest_atoms": ["Be 0.00 -1.52 0.52", "Be -1.31 0.76 0.52", "Be 1.31 0.76 0.52", "Be 0.00 0.00 -1.62"]}, {"method": "HSE06", "charge": -1, "stable_for_fermi_levels_eV": null, "net_spin_μB": 1, "structure": "A 4-fold site of O is empty. Its largest moments, in μB, are 0.18 on Be, 0.18 on Be, 0.17 on Be and 0.11 on Be.", "energy_eV": {"HSE06": 580.923}, "of_which_Kumagai_Oba_correction_eV": 0.293}, {"method": "HSE06", "charge": -2, "stable_for_fermi_levels_eV": [8.41, 8.83], "net_spin_μB": 0, "structure": "A 4-fold site of O is empty. Of the host's other atoms, these have drawn together: Be–Be from 2.68 to 2.21 Å, Be–Be from 2.68 to 2.21 Å, Be–Be from 2.69 to 2.04 Å, Be–Be from 2.68 to 2.24 Å and Be–Be from 2.68 to 2.12 Å, and 1 more pairs. Of the host's other atoms, these have drawn apart: Be–O from 1.65 to 2.24 Å, Be–O from 1.65 to 2.24 Å and Be–O from 1.65 to 2.49 Å.", "energy_eV": {"HSE06": 589.168}, "of_which_Kumagai_Oba_correction_eV": 1.057, "nearest_atoms": ["Be -1.02 0.58 0.17", "Be 1.02 0.58 0.17", "Be 0.00 -1.48 0.63", "Be 0.00 0.10 -1.73", "Be 0.00 0.05 2.09"], "next_state_found": {"method": "HSE06", "higher_by_eV": {"HSE06": 0.03}, "net_spin_μB": 0, "structure": "A 4-fold site of O is empty. Of the host's other atoms, these have drawn together: Be–Be from 2.68 to 2.09 Å, Be–Be from 2.69 to 2.22 Å, Be–Be from 2.69 to 2.17 Å, Be–Be from 2.68 to 2.21 Å and Be–Be from 2.68 to 2.12 Å, and 1 more pairs. Of the host's other atoms, these have drawn apart: Be–O from 1.65 to 2.41 Å and Be–O from 1.65 to 2.47 Å."}}, {"method": "HSE06", "charge": -3, "stable_for_fermi_levels_eV": null, "net_spin_μB": 1, "structure": "Of the host's other atoms, these have drawn together: Be–Be from 2.68 to 2.01 Å, Be–Be from 2.69 to 2.04 Å, Be–Be from 2.69 to 2.14 Å, Be–Be from 2.69 to 2.08 Å and Be–Be from 2.68 to 2.01 Å, and 3 more pairs. Of the host's other atoms, these have drawn apart: Be–O from 1.65 to 2.61 Å, Be–O from 1.65 to 2.35 Å, Be–O from 1.64 to 2.46 Å and Be–O from 1.65 to 2.54 Å. Its largest moments, in μB, are 0.32 on Be and 0.14 on Be.", "energy_eV": {"HSE06": 598.101}, "of_which_Kumagai_Oba_correction_eV": 2.181}, {"method": "HSE06", "charge": -4, "stable_for_fermi_levels_eV": [8.83, 9.58], "net_spin_μB": 0, "structure": "Of the host's other atoms, these have drawn together: Be–Be from 3.15 to 2.11 Å, Be–Be from 3.15 to 2.11 Å, Be–Be from 2.72 to 1.92 Å, O–Be from 2.72 to 1.66 Å and Be–Be from 2.69 to 2.02 Å, and 3 more pairs. Of the host's other atoms, these have drawn apart: Be–O from 1.64 to 2.59 Å, Be–O from 1.65 to 2.34 Å, Be–O from 1.64 to 2.57 Å and Be–O from 1.65 to 2.61 Å.", "energy_eV": {"HSE06": 606.837}, "of_which_Kumagai_Oba_correction_eV": 3.831, "nearest_atoms": ["Be -1.31 -0.76 0.00", "Be 0.08 1.60 -0.04", "Be 1.43 -0.75 -0.02", "O -1.34 0.77 -0.55", "O 0.00 -1.56 -0.54", "Be 1.49 0.86 1.46", "O -1.36 -0.79 1.66", "Be 1.99 1.13 -0.37", "Be 1.42 3.11 0.11", "Be 3.41 -0.35 0.12"]}, {"method": "HSE06", "charge": -5, "stable_for_fermi_levels_eV": null, "net_spin_μB": 1, "structure": "Of the host's other atoms, these have drawn together: Be–Be from 2.68 to 2.08 Å, Be–Be from 2.69 to 2.23 Å, Be–Be from 2.69 to 2.07 Å, Be–Be from 3.15 to 2.09 Å and O–Be from 2.69 to 1.93 Å, and 5 more pairs. Of the host's other atoms, these have drawn apart: O–Be from 1.65 to 2.33 Å, O–Be from 1.64 to 2.29 Å, Be–O from 1.64 to 2.83 Å, O–Be from 1.64 to 2.19 Å and Be–O from 1.65 to 2.63 Å. Its largest moments, in μB, are 0.16 on Be.", "energy_eV": {"HSE06": 617.597}, "of_which_Kumagai_Oba_correction_eV": 6.027}], "search": {"charges_tried": [-6, -5, -4, -3, -2, -1, 0, 1, 2], "r2SCAN_relaxations_in_the_small_cell": 505, "r2SCAN_relaxations_in_the_main_cell": 51, "HSE06_relaxations": 25}, "host_crystal": {"lattice": "relaxed in r²SCAN", "primitive_cell_Å": ["2.6903 0.0000 0.0000", "-1.3452 2.3299 0.0000", "0.0000 0.0000 4.3696"], "atoms_Å": ["Be 0.0000 1.5532 0.0005", "Be 1.3452 0.7766 2.1854", "O 0.0000 1.5532 1.6512", "O 1.3452 0.7766 3.8360"], "static_permittivity_in_r2SCAN_xx_yy_zz": [6.7, 6.7, 7.5], "supercells": {"small": {"atoms": 104, "nearest_image_Å": 9.7}, "main": {"atoms": 224, "nearest_image_Å": 12.5, "matrix": [[-3, -5, 1], [-5, -3, -1], [4, 1, -2]], "k_point": [0.105, -0.188, -0.333]}, "large": {"atoms": 456, "nearest_image_Å": 16}}}, "notes_on_the_results": {"notes_with_values_in_HSE06_unless_they_name_another_method": ["v_O(-4) has more electrons than such parts usually hold, near the conduction band, so some may be the host's own.", "v_O(-4) has no site that counts as empty, since an atom has moved to within 1 Å of the vacancy's.", "v_O(-4) has a charge correction of 3.8 eV, so its energy is less sure.", "v_O(-4) fits a point charge poorly, so its correction may be off by 0.2 eV, by a rough estimate.", "v_O(-4) has a state in which atoms of the host have left their sites to take the further electrons, which isn't counted. It would lie under the more positive charges for a Fermi level above 8.77 eV. The state that is given lies 0.13 eV above it."]}, "run_times": ["search of many r²SCAN relaxations, four at a time, in the small cell, 9 runs (103 atoms): 304 to 1,201 s each on 16 vCPUs (AMD EPYC).", "r²SCAN relaxation, in the main cell, 52 runs: 31 to 264 s each on 8 vCPUs (AMD EPYC).", "HSE06 band edges, in the primitive cell (4 atoms): 8 s on 32 vCPUs (AMD EPYC).", "r²SCAN band edges, in the primitive cell, 2 runs (4 atoms): 6 to 8 s each on 32 vCPUs (AMD EPYC).", "HSE06 relaxation, in the main cell, 26 runs: 5 to 20 s each on one H100.", "r²SCAN relaxation, in the large cell, 8 runs: 4 to 13 s each on one H100.", "PBE0 relaxation, in the main cell, 8 runs: 5 to 8 s each on one H100.", "PBE0 band edges, in the primitive cell (4 atoms): 6 s on 32 vCPUs (AMD EPYC)."]}